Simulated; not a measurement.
{"material": "amorphous SiO₂/largely crystalline HfO₂ with an oxide layer of 75% In and 25% Ca", "family": "dipole layers between amorphous silica and largely crystalline hafnia", "design": {"dopant": "Ca", "codopant": "In", "share": 75}, "added_cations_1e14_per_cm2": {"Ca": 1.81, "In": 5.44}, "method": "Learned potentials made this structure. NEP89 quenched the two films, and PET-MAD relaxed them, and then, with every mass set to 25 u, melted the middle of the stack at 5000 K, held it at 3200 K for 4.5 ps, cooled it to 1400 K in 9 ps and then to 100 K, and relaxed it. r²SCAN at 500 eV (PAW, Γ point, dipole correction) then relaxed it for up to 12 steps, towards 0.12 eV/Å. Atoms tagged 0 stayed where the potentials put them, and those tagged 2 moved as one body. The undoped stacks' and crystalline oxides' values were calculated beforehand in the DFT code, with the same PAW files. A threshold shift is the vacuum step of a blank, which is the same stack with a layer of HfO₂, less this stack's.", "check_against_measurements": "This method missed its check: for six elements, differences between mean shifts were 0.32 V off, where 0.25 was allowed and predicting no change gives 0.44. That supports a large change's direction, and not its size. The other quantities are unchecked. No measured shift was compared for Ca. No measured shift was compared for In.", "limits": "There is no silicon channel, gate metal or fixed charge, and the layer was put at the interface by hand. The potentials have no explicit long-range electrostatics. PET-MAD's energies favour large dipoles more than r²SCAN's do, so it probably exaggerates differences between layers. The slab's free faces can set its gap. The melt's height is fixed by an assumed volume for each oxide, which the added thickness mostly repeats.", "note": "This is one small glass. Its step scatters from glass to glass by 0.6 to 1.2 V, depending on the layer, so only the mean of many is a prediction. A state's shares are as the DFT code divides it among the atoms, and another division would give other shares.", "zero_of_the_shifts": "The blank only adds HfO₂ to HfO₂, which should shift nothing, yet its vacuum step lies 0.26 ± 0.05 V from that of the stack with no layer, for an unknown cause. So the zero of these shifts is unsure by about that much, and those from the blank were mostly more negative than the measured ones.", "threshold_shift_of_all_cells_V": {"mean": -0.485, "standard_error": 0.079, "cells": 127, "mean_from_the_stack_with_no_layer": -0.219}, "r2SCAN": {"vacuum_step_hafnia_less_silica_eV": 1.278, "slab_gap_eV": 2.205, "highest_filled_state_shares": {"O": 0.95, "Si": 0.0, "Hf": 0.05, "Ca": 0.0, "In": 0.0}, "lowest_empty_state_shares": {"O": 0.59, "Si": 0.38, "Hf": 0.0, "Ca": 0.01, "In": 0.02}, "threshold_shift_V": -2.958, "largest_force_left_eV_per_angstrom": 0.108, "dopants": {"Ca": {"effective_coordination_number": 4.73, "oxygen_bond_angstrom": 2.349, "share_of_its_oxygens_on_Si": 0.91, "share_of_its_oxygens_on_Hf": 0.18}, "In": {"effective_coordination_number": 4.8, "oxygen_bond_angstrom": 2.12, "share_of_its_oxygens_on_Si": 0.68, "share_of_its_oxygens_on_Hf": 0.46}}, "Si_O_Si_bridges": 37, "oxygens_on_one_Si": 21, "O_O_bonds": 0}, "structure_from_the_learned_potentials": {"cell_angstrom": [10.5, 10.5, 29.0], "elements": "O O Si O O Si O Si Si O O O Si O O O O O O O O O O Si O O O O O Si Si O Si Si O O O O Si O O O O Si Si O Si Si Si O O Si Si O Si O O O Si O O O Si O Si O O Si O O O Si O O Hf O O O Hf O Hf O O O O O O Hf O O Hf O O O O O Hf O Hf O Hf O Hf O Hf Hf O Hf Hf Hf O Hf O O Hf O O Hf O Hf O Hf O O O O O O O O Hf Hf O Hf O O O O Hf O Hf O O O O O O Ca O In In In O Ca In O O O O O O In In", "tags": "1011100100000111101111000110011001011110001000101000001011010010000110101212212112111221121111211222112222122221212121221122122111121112222112121111111111111111111", "positions_angstrom": [[6.734, 7.337, 11.517], [4.267, 9.809, 8.823], [6.39, 3.29, 15.46], [1.337, 9.356, 15.075], [10.396, 0.118, 13.171], [1.011, 0.326, 6.776], [6.202, 9.382, 6.903], [10.228, 4.424, 14.852], [4.406, 6.244, 7.244], [1.91, 1.123, 5.674], [3.037, 5.492, 7.635], [6.726, 3.792, 5.215], [10.164, 8.204, 6.663], [1.023, 6.298, 10.081], [10.362, 4.064, 16.372], [7.911, 10.422, 13.652], [9.958, 3.204, 13.81], [7.624, 4.59, 7.633], [9.467, 8.154, 13.358], [6.426, 6.416, 14.37], [6.657, 3.596, 13.865], [2.497, 0.687, 10.568], [8.337, 10.475, 7.893], [10.288, 6.881, 9.204], [7.386, 8.302, 8.942], [1.756, 3.885, 9.34], [7.026, 1.753, 15.516], [5.408, 3.419, 7.497], [9.9, 5.67, 8.198], [9.051, 9.597, 12.818], [4.698, 9.389, 15.345], [10.489, 1.35, 7.481], [3.357, 1.663, 6.201], [0.875, 4.705, 10.435], [8.288, 2.269, 6.561], [9.758, 0.404, 15.824], [1.561, 4.407, 11.873], [2.861, 3.458, 13.795], [7.827, 8.057, 10.541], [9.252, 4.658, 5.711], [2.946, 2.609, 7.482], [0.332, 9.541, 6.05], [3.408, 6.09, 13.015], [2.288, 4.052, 7.81], [7.985, 3.82, 6.243], [8.599, 2.178, 9.197], [8.397, 3.29, 10.329], [4.647, 9.438, 7.282], [2.869, 0.016, 9.25], [0.233, 6.815, 6.028], [1.908, 10.267, 8.0], [6.268, 4.406, 8.486], [8.918, 1.454, 7.799], [4.84, 5.424, 5.879], [2.102, 8.786, 16.448], [10.433, 8.205, 8.277], [8.5, 9.399, 11.273], [6.934, 4.065, 9.949], [7.622, 9.087, 7.556], [9.104, 7.046, 10.313], [4.16, 0.255, 6.429], [5.475, 5.844, 8.453], [0.463, 0.229, 14.787], [4.175, 7.852, 7.035], [10.364, 5.351, 6.666], [8.543, 8.26, 6.504], [1.026, 4.237, 6.809], [2.37, 4.913, 13.295], [7.256, 4.345, 16.302], [4.233, 2.712, 5.285], [8.163, 2.663, 11.738], [5.255, 3.833, 5.9], [5.61, 2.293, 18.25], [6.764, 0.675, 23.725], [7.075, 2.453, 19.659], [6.767, 4.174, 23.735], [1.513, 0.673, 23.725], [8.194, 0.704, 20.079], [2.808, 9.415, 23.356], [4.844, 3.514, 16.001], [7.118, 5.981, 19.594], [9.534, 2.422, 21.966], [5.626, 0.664, 20.115], [0.44, 4.047, 20.119], [8.811, 7.835, 16.362], [9.205, 7.674, 23.777], [6.812, 5.921, 21.773], [4.396, 4.042, 18.262], [5.651, 4.328, 19.898], [6.809, 9.424, 21.768], [1.933, 5.874, 19.652], [0.405, 0.674, 20.167], [3.363, 5.768, 18.053], [5.738, 7.606, 20.138], [6.813, 2.431, 21.771], [2.84, 7.777, 19.626], [9.716, 4.057, 18.355], [1.561, 5.919, 21.773], [2.811, 2.418, 23.359], [6.765, 7.676, 23.726], [6.915, 9.488, 19.617], [8.192, 4.226, 19.882], [8.06, 9.421, 23.352], [4.281, 9.417, 21.966], [0.147, 0.672, 22.252], [8.061, 2.42, 23.356], [5.305, 9.426, 18.277], [8.061, 5.921, 23.358], [2.809, 5.916, 23.361], [0.146, 7.671, 22.252], [3.954, 7.668, 23.783], [4.348, 0.678, 18.354], [3.959, 4.167, 23.785], [1.091, 7.552, 16.708], [5.395, 7.669, 22.255], [8.204, 7.804, 19.535], [4.283, 5.919, 21.972], [9.521, 0.738, 18.537], [1.512, 7.668, 23.728], [0.15, 4.172, 22.256], [2.426, 9.786, 17.678], [1.589, 9.418, 19.642], [9.205, 0.669, 23.777], [9.532, 9.423, 21.96], [6.024, 6.268, 17.767], [3.953, 0.663, 23.779], [1.563, 2.428, 21.772], [0.404, 2.278, 18.21], [8.519, 5.824, 17.964], [2.93, 0.63, 19.772], [7.335, 6.335, 16.172], [5.4, 4.171, 22.259], [2.988, 4.011, 19.767], [1.762, 2.368, 19.639], [10.478, 9.421, 18.351], [4.286, 2.421, 21.972], [1.559, 9.42, 21.769], [9.209, 4.17, 23.779], [5.395, 0.669, 22.253], [7.884, 10.112, 17.898], [9.808, 7.481, 18.281], [1.516, 4.171, 23.734], [3.101, 2.409, 17.737], [9.533, 5.922, 21.969], [4.469, 9.188, 13.746], [8.409, 2.426, 18.134], [0.42, 7.644, 20.132], [7.674, 5.371, 12.836], [9.103, 5.638, 14.67], [8.132, 2.059, 13.677], [7.725, 10.185, 15.866], [4.448, 7.554, 18.325], [4.327, 0.377, 15.975], [1.37, 2.071, 12.546], [3.234, 2.252, 15.563], [1.078, 5.366, 14.283], [3.629, 8.278, 16.069], [6.169, 8.844, 15.741], [1.576, 1.376, 14.69], [9.807, 4.193, 10.466], [0.466, 5.795, 18.363], [10.381, 7.363, 14.986], [5.088, 7.346, 13.148]]}, "structure_after_r2SCAN": {"cell_angstrom": [10.5, 10.5, 29.0], "elements": "O O Si O O Si O Si Si O O O Si O O O O O O O O O O Si O O O O O Si Si O Si Si O O O O Si O O O O Si Si O Si Si Si O O Si Si O Si O O O Si O O O Si O Si O O Si O O O Si O O Hf O O O Hf O Hf O O O O O O Hf O O Hf O O O O O Hf O Hf O Hf O Hf O Hf Hf O Hf Hf Hf O Hf O O Hf O O Hf O Hf O Hf O O O O O O O O Hf Hf O Hf O O O O Hf O Hf O O O O O O Ca O In In In O Ca In O O O O O O In In", "tags": "1011100100000111101111000110011001011110001000101000001011010010000110101212212112111221121111211222112222122221212121221122122111121112222112121111111111111111111", "positions_angstrom": [[6.726, 7.326, 11.455], [4.267, 9.809, 8.823], [6.392, 3.08, 15.324], [1.339, 9.233, 14.854], [10.447, 0.048, 12.973], [1.011, 0.326, 6.776], [6.202, 9.382, 6.903], [10.258, 4.304, 14.629], [4.406, 6.244, 7.244], [1.91, 1.123, 5.674], [3.037, 5.492, 7.635], [6.726, 3.792, 5.215], [10.164, 8.204, 6.663], [1.036, 6.291, 10.049], [10.386, 3.923, 16.135], [7.961, 10.302, 13.484], [10.039, 3.061, 13.603], [7.624, 4.59, 7.633], [9.549, 8.067, 13.111], [6.396, 6.208, 14.212], [6.605, 3.363, 13.722], [2.489, 0.712, 10.546], [8.337, 10.475, 7.893], [10.288, 6.881, 9.204], [7.386, 8.302, 8.942], [1.728, 3.863, 9.308], [7.032, 1.55, 15.385], [5.408, 3.419, 7.497], [9.9, 5.67, 8.198], [9.124, 9.529, 12.652], [4.67, 9.318, 15.064], [10.489, 1.35, 7.481], [3.357, 1.663, 6.201], [0.868, 4.697, 10.41], [8.288, 2.269, 6.561], [9.772, 0.303, 15.597], [1.594, 4.351, 11.79], [2.887, 3.382, 13.681], [7.835, 8.027, 10.518], [9.252, 4.658, 5.711], [2.946, 2.609, 7.482], [0.332, 9.541, 6.05], [3.452, 6.008, 12.881], [2.288, 4.052, 7.81], [7.985, 3.82, 6.243], [8.599, 2.178, 9.197], [8.405, 3.294, 10.317], [4.647, 9.438, 7.282], [2.87, 0.002, 9.255], [0.233, 6.815, 6.028], [1.908, 10.267, 8.0], [6.268, 4.406, 8.486], [8.918, 1.454, 7.799], [4.84, 5.424, 5.879], [2.13, 8.625, 16.198], [10.433, 8.205, 8.277], [8.551, 9.396, 11.111], [6.929, 4.064, 9.937], [7.622, 9.087, 7.556], [9.096, 7.003, 10.28], [4.16, 0.255, 6.429], [5.475, 5.844, 8.453], [0.504, 0.12, 14.597], [4.175, 7.852, 7.035], [10.364, 5.351, 6.666], [8.543, 8.26, 6.504], [1.026, 4.237, 6.809], [2.421, 4.846, 13.2], [7.329, 4.129, 16.094], [4.233, 2.712, 5.285], [8.139, 2.67, 11.708], [5.255, 3.833, 5.9], [5.671, 2.125, 18.019], [6.845, 0.485, 23.466], [7.151, 2.254, 19.414], [6.848, 3.984, 23.476], [1.594, 0.483, 23.466], [8.268, 0.507, 19.82], [2.889, 9.225, 23.097], [4.866, 3.386, 15.852], [7.189, 5.794, 19.368], [9.615, 2.233, 21.707], [5.702, 0.468, 19.846], [0.515, 3.861, 19.855], [8.807, 7.689, 16.092], [9.286, 7.485, 23.518], [6.893, 5.731, 21.514], [4.463, 3.886, 18.065], [5.729, 4.157, 19.665], [6.89, 9.234, 21.509], [1.989, 5.689, 19.405], [0.474, 0.493, 19.893], [3.418, 5.598, 17.809], [5.799, 7.422, 19.868], [6.894, 2.241, 21.512], [2.893, 7.599, 19.363], [9.779, 3.871, 18.123], [1.642, 5.729, 21.514], [2.892, 2.228, 23.1], [6.846, 7.486, 23.468], [6.982, 9.295, 19.371], [8.266, 4.045, 19.622], [8.141, 9.231, 23.093], [4.362, 9.227, 21.707], [0.228, 0.482, 21.993], [8.142, 2.231, 23.097], [5.375, 9.244, 17.987], [8.142, 5.732, 23.099], [2.89, 5.726, 23.102], [0.227, 7.482, 21.993], [4.035, 7.479, 23.524], [4.421, 0.499, 18.129], [4.04, 3.977, 23.526], [1.131, 7.381, 16.443], [5.476, 7.479, 21.996], [8.268, 7.616, 19.292], [4.364, 5.729, 21.714], [9.592, 0.558, 18.281], [1.593, 7.478, 23.469], [0.23, 3.982, 21.997], [2.489, 9.606, 17.43], [1.659, 9.244, 19.392], [9.286, 0.479, 23.518], [9.613, 9.233, 21.701], [6.067, 6.054, 17.537], [4.034, 0.474, 23.52], [1.644, 2.238, 21.513], [0.476, 2.1, 17.942], [8.588, 5.659, 17.709], [3.002, 0.438, 19.534], [7.385, 6.107, 15.976], [5.481, 3.981, 22.0], [3.057, 3.841, 19.542], [1.827, 2.184, 19.39], [10.551, 9.241, 18.072], [4.366, 2.231, 21.713], [1.64, 9.23, 21.51], [9.29, 3.98, 23.52], [5.476, 0.479, 21.994], [7.95, 9.905, 17.658], [9.878, 7.308, 18.055], [1.597, 3.981, 23.475], [3.152, 2.231, 17.549], [9.614, 5.732, 21.71], [4.415, 9.162, 13.46], [8.477, 2.239, 17.888], [0.478, 7.464, 19.862], [7.544, 5.122, 12.694], [9.104, 5.476, 14.407], [8.207, 1.924, 13.63], [7.756, 9.944, 15.654], [4.505, 7.382, 18.075], [4.328, 0.275, 15.735], [1.428, 2.009, 12.424], [3.243, 2.143, 15.419], [1.094, 5.288, 14.129], [3.64, 8.152, 15.744], [6.139, 8.722, 15.374], [1.618, 1.259, 14.514], [9.798, 4.203, 10.428], [0.528, 5.617, 18.113], [10.388, 7.224, 14.75], [5.12, 7.294, 13.079]]}, "run_times": ["melt and quench of 2 cells with the learned potential PET-MAD, 64 runs (163 atoms): 2,152 to 5,158 s each on 4 vCPUs (AMD EPYC, Intel Xeon).", "r²SCAN relaxation, 127 runs (163 atoms): 127 to 1,056 s each on 16 vCPUs (AMD EPYC, Intel Xeon).", "HSE06 single point, 4 runs (163 atoms): 449 to 488 s each on 16 vCPUs (AMD EPYC)."]}